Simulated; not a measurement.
{"formula": "Pt2AuIn2", "space_group": "P4/mbm", "property": "plasma frequency and Fermi velocity", "method": {"name": "r²SCAN", "program": "The DFT code and BoltzTraP2 26.3.1", "known_error": "In our tests on 28 metals, its plasma frequencies missed the measured ones by 13% in the median and were mostly too high, most of all in the magnets Fe and FeSn, at 1.7 and 2.6 times the measured."}, "notes": ["BoltzTraP2 interpolated the bands from 720 irreducible k-points. The sums over the Fermi surface are at 300 K, without spin–orbit coupling. The plasma frequency is Drude's, unscreened. All electrons are taken to have one mean free path λ, which isn't calculated. Correlations that make electrons heavier are left out."], "structure": {"cell": {"a": 7.34, "c": 3.444}, "sites": [["Pt", "4g", 0.1404, 0.6404, 0], ["Au", "2a", 0, 0, 0], ["In", "4h", 0.34, 0.84, 0.5]], "relaxed_in": "r²SCAN", "starting_structure": "a calculated one from the Alexandria database"}, "values": {"plasma_frequency_eV": 6.01, "rms_fermi_velocity_1e5_m_per_s": 8.78, "resistivity_times_mean_free_path_1e-16_ohm_m2": 12.6, "lowest_plasma_frequency_eV": 5.74, "highest_plasma_frequency_eV": 6.53, "resistivity_times_mean_free_path_along_best_axis_1e-16_ohm_m2": 10.5, "resistivity_times_mean_free_path_along_worst_axis_1e-16_ohm_m2": 14.0}, "ground_state": {"method": "r²SCAN", "program": "dft", "energy_above_hull_meV_per_atom": 69, "magnetic_order": "none"}, "notes_on_the_results": {"notes": ["The plasma frequency is 5.74 eV in the ab plane and 6.53 along c, with a root mean square of 6.01. On their own k-mesh, these sums have 0.33 states per eV and atom at the Fermi level.", "The resistivity times λ is 14.0 × 10⁻¹⁶ Ω m² in the ab plane and 10.5 along c, with a harmonic mean of 12.6."]}, "run_times": {"this_property": ["r²SCAN single point with band energies (10 atoms, 252 k-points, bands at 54 k-points): 19 s on 4 vCPUs (AMD EPYC).", "r²SCAN single point with band energies, 6 runs (10 atoms, 252 k-points): from 10 s (bands at 126 k-points) to 18 s (bands at 720 k-points) on 16 vCPUs (AMD EPYC), summing to 86 s.", "BoltzTraP2, band interpolation and Boltzmann transport, 4 runs (10 atoms, 5 bands): from 13 s (54 irreducible k-points) to 16 s (126 irreducible k-points) on 4 vCPUs (AMD EPYC), summing to 58 s.", "Together these used 28 vCPU-minutes."]}}